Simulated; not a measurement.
{"formula": "Zr3Al", "space_group": "I4/mmm", "property": "electric field gradients and quadrupole couplings", "method": {"name": "r²SCAN", "program": "dft", "known_error": "In our tests on 74 crystals, 83 quadrupole couplings of various elements lay typically 10% from the measured ones, and within 25% four times in five, though small ones can be far off."}, "notes": ["The gradients are for atoms at rest. Vzz is the tensor's principal value of largest size. A coupling is the size of eQVzz/h, for the isotope's tabulated quadrupole moment Q (Stone, IAEA, INDC(NDS)-0833, 2021). A site's number counts its element's sites in the structure's order."], "caution": "Some of these results are doubtful; see the notes after them.", "values": {"sites": {"Zr1": {"Vzz_1e21_V_per_m2": -3.8, "asymmetry": 0.0, "isotope": "91Zr", "quadrupole_coupling_size_MHz": 16.2, "highest_NQR_line_MHz": 4.85}, "Zr2": {"Vzz_1e21_V_per_m2": -1.08, "asymmetry": 0.0, "isotope": "91Zr", "quadrupole_coupling_size_MHz": 4.6, "highest_NQR_line_MHz": 1.38}, "Al": {"Vzz_1e21_V_per_m2": 0.53, "asymmetry": 0.0, "Vzz_axis": "along c", "isotope": "27Al", "quadrupole_coupling_size_MHz": 1.88, "highest_NQR_line_MHz": 0.564}}}, "structure": {"cell": {"a": 4.295, "c": 9.185}, "sites": [["Zr", "2a", 0, 0, 0], ["Zr", "4d", 0, 0.5, 0.25], ["Al", "2b", 0, 0, 0.5]], "relaxed_in": "r²SCAN", "starting_structure": "a calculated one from the Open Quantum Materials Database"}, "ground_state": {"method": "r²SCAN", "program": "dft", "energy_above_hull_meV_per_atom": 34, "magnetic_order": "none"}, "notes_on_the_results": {"notes": ["By Löwdin's projections, Al's p orbital along the axis of Vzz holds 0.83 electrons, and the two across it 0.87 each on average. These counts move charge from anions to cations, so they compare only between sites with like neighbours, and to about 0.03 electron. In our tests an imbalance of under 0.2 electron followed the gradient poorly.", "At Zr1 and Zr2, a coarser mesh of k-points may change the gradient by up to a quarter, or by 0.04 × 10²¹ V/m² where it is small.", "The remaining notes are on the crystal's structure and ground state.", "The crystal lies 34 meV per atom above another structure of this formula, one from the Materials Project in space group Pm-3m."]}, "run_times": {"this_property": ["r²SCAN single point with electric field gradients (4 atoms, 12,348 k-points): 10 s on 16 vCPUs (Intel Xeon).", "r²SCAN single point with electric field gradients (4 atoms, 4,800 k-points): 25 s on 4 vCPUs (Intel Xeon).", "r²SCAN single point (4 atoms, 3,200 k-points): 22 s on 4 vCPUs (Intel Xeon).", "Together these used 5.8 vCPU-minutes."]}}